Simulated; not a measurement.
{"step": "Ir(CF3C(O)CC(CF3)O)(CO)2* → Ir(CO)2* + CF3C(O)CC(CF3)O*", "face": "Ir(211)", "about": "Part of a network of reactions for the thermal atomic layer deposition of Ir on itself. The slab was cut from the crystal at rev-vdW-DF2's lattice (a = 3.859 Å), and is 8.5 Å thick, with its lowest 50% of atoms held. It has (111) terraces three atoms wide, between (100) steps. In rev-vdW-DF2's tests of this slab with Cl, CO and an adatom, a finer k-mesh than the energies' moved an energy of adsorption by up to 0.008 eV (0.4%), a wider cell (where the site was the same) by 0.009 eV (0.5%), and more held layers by 0.02 eV (1.2%), where the percentages are of those energies' mean size.", "method": "Plane-wave PAW DFT in our DFT code. rev-vdW-DF2 made the structures and vibrations, from starts that learned potentials proposed, and r²SCAN+rVV10, optB88-vdW and RPBE are single points on those structures. optB88-vdW is close kin to rev-vdW-DF2, so their agreement shows little, and RPBE has no dispersion, so it binds large fragments too weakly. A star marks what is adsorbed. Each fragment is alone in its cell on a clean face, where a film that grows is crowded and rough. Energies are electronic, with no zero-point energy unless they say so. The slab is Ir120, with its lowest 60 atoms held, in a cell of 1.82 nm² by 27.5 Å, with a dipole correction. Its k-mesh is 2×2 shifted for structures and 2×2 shifted for energies, which are extrapolated from a Gaussian smearing of 0.2 eV. Each energy had a search for lower electronic states. rev-vdW-DF2's also tested for a magnet, and the other methods have spin only where it found one. Wavenumbers are with the slab held still, so by the reduced mass the stretch of a bond to one of its atoms is too low, by up to about half where that atom is much the lighter. Reactants and products are each at their lowest found, and apart, from runs that aren't among those timed here. Atoms count as bonded within 1.22 times the sum of their covalent radii plus 0.1 Å, and hollows of different stacking aren't told apart.", "search": "The learned potential PET-MAD began 32 scans, and refined the lowest, which it also tried at 24 other places. Another learned potential climbed from 32 copies of the lowest tops. DFT tried 2 of the lowest paths, and a lower one may exist. Moves between sites and conformers are taken to be faster than the step. One calculator jumped between all these structures, which is the likely cause of any warning on its trajectory's energy.", "known_errors": ["Against 15 barriers of small molecules on Ru, Rh, Ir and NiAl, derived from measurements (three are those of functionals that match molecular beams, one of them RPBE), the mean absolute error was 0.41 eV (46% of the mean size) in rev-vdW-DF2, 0.50 (55%) in r²SCAN+rVV10, 0.35 (39%) in optB88-vdW and 0.16 (18%) in RPBE. On average rev-vdW-DF2 put the 7 from the gas 0.56 eV (77%) too low, the 5 splittings on the surface 0.29 eV (31%) too low and the 3 recombinations 0.28 eV (22%) too high. In rev-vdW-DF2, 29 differences between them of over 0.2 eV (0.87 on average) were 58% off, and 86% had the right sign. So rev-vdW-DF2 missed our pass mark (0.2 eV and 25%, with differences under 50% off and 85% right in sign). RPBE met it. Trends between faces are barely tested. No measured case had a halogen, a precursor or a large ligand, or was on Mo or a silicide.", "In all 26 whole reactions that were checked against tabulated enthalpies (of metal halides, carbonyls and RuO₄), all four methods put the way from the gaseous precursor to the film too far uphill, by a mean 1.6 to 1.9 eV a molecule (47% to 57% of the mean size). Their spread doesn't show this error, and how it's shared among the steps is unknown.", "A random 162 steps were searched again on PET-MAD alone, about three times as hard and from another seed. In rev-vdW-DF2 its top was over 0.1 eV lower (about 14% of a typical barrier) in 24, and that much higher in 11. Only 10 of the lower ones were converged saddles that lead to the products, and those were at most 0.5 eV lower.", "As a test of the program alone, VASP made r²SCAN+rVV10 single points on the same structures for 1099 steps of smaller fragments without spin. Its barriers differed from our DFT code's by a mean 0.004 eV (0.6% of their mean size), and by at most 0.03."], "outcome": "The top is a saddle that was converged on DFT's forces, with a negative curvature along its mode. DFT relaxations from its two sides gave the structures before and after it. Those could stop at 0.05 eV/Å, so either may be a shelf and no true minimum.", "top_above_the_reactants_eV": {"rev-vdW-DF2": 0.14, "r²SCAN+rVV10": 0.19, "optB88-vdW": 0.06, "RPBE": -0.1, "range": "0.29 eV, 237% of their mean size (0.13 eV without RPBE)"}, "reaction_energy_eV": {"rev-vdW-DF2": -0.93, "r²SCAN+rVV10": -0.91, "optB88-vdW": -0.95, "RPBE": -1.42, "range": "0.51 eV, 48% of their mean size (0.04 eV without RPBE)", "signs": "agree"}, "rates": {"about": "By transition-state theory, at kT/h over the highest in free energy of the top and the two sides, with no tunnelling, diffusion or count of equivalent paths. Where two fragments meet, a constant is per site, and is to be multiplied by both coverages. The adsorbate's atoms vibrate harmonically on a rigid slab, with imaginary modes and those under 50 cm⁻¹ raised to that, which understates the entropy of what is loosely bound.", "°C": [200, 300, 400], "forward": {"rev-vdW-DF2_zero_point_change_to_the_top_eV": 0.01, "rev-vdW-DF2_prefactor_over_the_top_at_300_°C_per_s": "3.7e+12", "log10_rate_constant_per_s": {"rev-vdW-DF2": [11.0, 11.3, 11.5], "r²SCAN+rVV10": [10.4, 10.8, 11.1], "optB88-vdW": [11.8, 11.9, 12.0], "RPBE": [13.0, 13.1, 13.1], "range": [2.6, 2.3, 2.0], "range_without_RPBE": [1.4, 1.1, 0.9]}}, "backward": {"rev-vdW-DF2_zero_point_change_to_the_top_eV": 0.0, "rev-vdW-DF2_prefactor_over_the_top_at_300_°C_per_s": "2.8e+12", "log10_rate_constant_per_s": {"rev-vdW-DF2": [1.1, 3.1, 4.5], "r²SCAN+rVV10": [0.7, 2.8, 4.2], "optB88-vdW": [1.6, 3.5, 4.9], "RPBE": [-2.1, 0.6, 2.5], "range": [3.7, 2.9, 2.4], "range_without_RPBE": [0.9, 0.7, 0.7]}}}, "in_rev-vdW-DF2": {"apart": {"Ir(CF3C(O)CC(CF3)O)(CO)2*": "Ir to 5 Ir; C to 1 Ir (×3); O to 1 Ir (×2)", "Ir(CO)2*": "Ir to 5 Ir; C to 1 Ir", "CF3C(O)CC(CF3)O*": "O to 1 Ir (×2); C to 1 Ir"}, "along_the_path": {"before": {"eV_against_the_top_on_the_structures_mesh": -0.07, "parting_Ir1–C8_Å": 2.16, "bonded": "Ir to 5 Ir; O to 1 Ir (×2); C to 1 Ir (×2)"}, "top": {"eV_against_the_top_on_the_structures_mesh": 0.0, "parting_Ir1–C8_Å": 2.56, "bonded": "Ir to 5 Ir; O to 1 Ir (×2); C to 1 Ir"}, "after": {"eV_against_the_top_on_the_structures_mesh": -0.33, "parting_Ir1–C8_Å": 3.4, "bonded": "Ir to 5 Ir; O to 1 Ir (×2); C to 1 Ir"}}, "at_the_top": {"bonds_to_the_slab_Å": {"Ir1–Ir(s)": [2.69, 2.77, 2.8, 2.85, 2.87], "O6–Ir(s)": [2.06], "C8–Ir(s)": [2.03], "O10–Ir(s)": [2.1]}, "own_bonds_Å": {"Ir1–C2": 1.89, "C2–O3": 1.15, "Ir1–C4": 1.88, "C4–O5": 1.15, "O6–C7": 1.27, "C7–C8": 1.44, "C8–C9": 1.44, "C9–O10": 1.27, "C9–C11": 1.54, "C11–F12": 1.35, "C11–F13": 1.35, "C11–F14": 1.35, "C7–C15": 1.54, "C15–F16": 1.35, "C15–F17": 1.34, "C15–F18": 1.35}, "bader_charge_e": -0.61, "bader_charges_e": {"Ir1": 0.38, "C2": 0.99, "O3": -1.08, "C4": 0.97, "O5": -1.09, "O6": -1.03, "C7": 0.81, "C8": -0.21, "C9": 0.82, "O10": -1.03, "C11": 1.79, "F12": -0.62, "F13": -0.61, "F14": -0.61, "C15": 1.78, "F16": -0.63, "F17": -0.61, "F18": -0.61}, "work_function_eV": {"clean": 5.53, "with_it": 5.74}, "d_band_centre_of_the_bonded_atoms_when_clean_eV": -2.08, "largest_move_of_a_slab_atom_Å": 0.1, "wavenumbers_cm-1": "64i 23 41 52 59 60 67 70 75 91 98 108 119 123 144 162 175 183 249 274 277 309 363 379 390 445 466 468 478 490 492 494 498 503 576 581 651 682 695 705 765 845 1054 1083 1093 1128 1134 1135 1232 1301 1374 1405 1984 2025", "structure_Å": "Ir1 0.00 0.00 0.99; C2 -0.20 1.49 2.13; O3 -0.29 2.42 2.80; C4 1.41 -0.71 2.01; O5 2.24 -1.06 2.73; O6 -1.08 -3.82 2.03; C7 -1.25 -2.71 2.63; C8 -1.78 -1.52 2.01; C9 -2.72 -0.60 2.58; O10 -3.04 0.52 2.07; C11 -3.63 -0.95 3.78; F12 -3.51 -2.23 4.17; F13 -4.92 -0.75 3.44; F14 -3.36 -0.15 4.84; C15 -0.68 -2.74 4.06; F16 -0.80 -1.54 4.66; F17 -1.29 -3.67 4.82; F18 0.63 -3.06 4.01; Ir(s) -0.28 1.46 -1.38; Ir(s) 0.27 -1.26 -1.37; Ir(s) 2.15 0.55 -0.68; Ir(s) -2.54 0.99 0.09; Ir(s) -2.07 -1.70 0.01; Ir(s) -1.43 -4.35 0.07"}}, "notes": ["Whatever has over nine atoms other than H is in a wider cell than the rest. Each energy is taken against its own cell's clean slab.", "In RPBE the top lies below the reactants or the products, so the barrier is only the rise to the higher of those."], "run_times": ["a search for a fragment's poses with the learned potential PET-MAD (138 atoms): 1,676 s on 16 vCPUs (AMD EPYC).", "a search for a step's saddles with the learned potential PET-MAD (138 atoms): 2,563 s on 16 vCPUs (Intel Xeon).", "rev-vdW-DF2 search for a saddle and its ends in our DFT code, with the learned potential PET-MAD choosing the steps (138 atoms): 2,381 s on 16 vCPUs (Intel Xeon).", "rev-vdW-DF2 relaxation of a slab in our DFT code (120 atoms): 117 s on 16 vCPUs (AMD EPYC).", "rev-vdW-DF2 single point on a slab in our DFT code, with a search for lower electronic states, 3 runs (120 to 138 atoms): 104 to 944 s each on 16 vCPUs (AMD EPYC).", "r²SCAN+rVV10 single point on a slab in our DFT code, with a search for lower electronic states, 2 runs (120 to 138 atoms): 311 to 368 s each on 16 vCPUs (AMD EPYC).", "optB88-vdW single point on a slab in our DFT code, with a search for lower electronic states, 2 runs (120 to 138 atoms): 120 to 188 s each on 16 vCPUs (AMD EPYC, Intel Xeon).", "RPBE single point on a slab in our DFT code, with a search for lower electronic states, 2 runs (120 to 138 atoms): 76 to 152 s each on 16 vCPUs (AMD EPYC, Intel Xeon).", "searches for saddles and their ends with a learned potential, and not DFT (138 atoms): 34 s on one shared H100.", "rev-vdW-DF2 force constants of an adsorbate by finite differences in our DFT code, 3 runs (138 atoms): 1,868 to 3,297 s each on 16 vCPUs (AMD EPYC, Intel Xeon)."]}